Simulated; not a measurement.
{"formula": "Hf2RhIrAs2", "space_group": "Pm", "property": "self-trapping of a carrier as a small polaron", "of": {"carrier": "hole"}, "method": {"name": "r²SCAN supercell at one k-point, searched from several distortions in PBEsol, with the carrier's self-interaction avoided by taking its energy from an orbital of the distorted, neutral cell and its forces from a run with a twentieth of it", "program": "VASP 6.6.1, with our DFT code for the permittivities", "known_error": "In 34 cases in oxides and halides, of which only three were free holes, it agreed with measurement on whether a carrier traps itself."}, "notes": ["A starting distortion around a single atom was calculated for As, and for no other element.", "Only a few of the crystal's bonds and sites were distorted, so a trap elsewhere isn't ruled out.", "The values leave out spin–orbit coupling.", "The remaining notes are on the crystal's structure and ground state.", "The ground state's band edges weren't searched for again with spin–orbit coupling, so its gap with that may be too wide. The ground state's two gaps alone don't show whether spin–orbit coupling has inverted the bands."], "caution": "The crystal's structure or ground state is in some doubt; see the notes after the results.", "values": {"trapping_energy_eV": 0.0}, "structure": {"cell": {"a": 7.436, "b": 4.293, "c": 14.236, "beta": 100.03}, "sites": [["Hf", "1a", 0, 0, 0], ["Hf", "1a", 0.2478, 0, 0.7499], ["Hf", "1a", 0.4981, 0, 0.5008], ["Hf", "1a", 0.7495, 0, 0.2484], ["Hf", "1b", 0.0023, 0.5, 0.5011], ["Hf", "1b", 0.2491, 0.5, 0.2484], ["Hf", "1b", 0.5, 0.5, 0.0011], ["Hf", "1b", 0.7522, 0.5, 0.7512], ["Rh", "1a", 0.1869, 0, 0.5631], ["Rh", "1a", 0.6876, 0, 0.0611], ["Rh", "1a", 0.9374, 0, 0.8135], ["Rh", "1b", 0.1862, 0.5, 0.0614], ["Ir", "1a", 0.4377, 0, 0.3128], ["Ir", "1b", 0.438, 0.5, 0.8132], ["Ir", "1b", 0.6882, 0.5, 0.5628], ["Ir", "1b", 0.9372, 0.5, 0.3131], ["As", "1a", 0.125, 0, 0.3754], ["As", "1a", 0.3744, 0, 0.124], ["As", "1a", 0.6254, 0, 0.8753], ["As", "1a", 0.8756, 0, 0.6258], ["As", "1b", 0.1244, 0.5, 0.8752], ["As", "1b", 0.3746, 0.5, 0.6255], ["As", "1b", 0.6249, 0.5, 0.3752], ["As", "1b", 0.8745, 0.5, 0.1241]], "relaxed_in": "r²SCAN", "starting_structure": "a calculated one from the Open Quantum Materials Database"}, "ground_state": {"method": "r²SCAN", "program": "our DFT code", "energy_above_hull_meV_per_atom": 0, "magnetic_order": "none"}, "notes_on_the_results": {"notes": ["The supercell has 96 atoms, and its images lie 11.4 Å apart. In that cell, at one mean-value k-point, away from Γ, VASP relaxed one starting distortion with PBEsol, in which it never bound the hole, and then that one with r²SCAN. In r²SCAN, at that k-point, the undistorted cell's highest filled orbital is 57% on Hf, 16% on Ir, 14% on Rh and 13% on As, counting only what lies within spheres about the atoms.", "No self-trapped hole was found. From the likeliest starting structure it spread too far to count as localised in both functionals, even when the forces that it exerts on the atoms were artificially increased. So the trapping energy is given as 0. A large polaron, wider than the cell, isn't ruled out.", "The remaining notes are on the crystal's structure and ground state.", "In r²SCAN, a gap as narrow as this crystal's is often half the real one, or less."]}, "run_times": {"this_property": ["Our DFT code, r²SCAN single point (24 atoms, 24 k-points): 35 s on 4 vCPUs (AMD EPYC).", "Our DFT code, r²SCAN DFPT permittivity and Born charges with their ground state (24 atoms, 18 k-points): 15 min on 16 vCPUs (AMD EPYC).", "Our DFT code, r²SCAN DFPT Γ-point phonons with their ground state (24 atoms, 18 k-points): 3.0 h on 16 vCPUs (AMD EPYC)."]}}